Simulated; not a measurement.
{"formula": "C12H8CdN4O2", "space_group": "P2_1/c", "property": "spin–orbit splittings at the band edges", "method": {"name": "r²SCAN with spin–orbit coupling", "program": "dft", "known_error": "In our tests on 11 semiconductors with no atom heavier than tellurium, r²SCAN's split-off energies were typically 5% under the measured ones (in Carrier and Wei, arXiv:cond-mat/0403409), while its gaps are usually too narrow, and its spin splittings have had only one test against measurement (Sakano et al., arXiv:1205.3005)."}, "notes": ["The bands, and so the gap, were made self-consistent with spin–orbit coupling, with no atom moved.", "The crystal has an inversion, which with time reversal keeps every level twofold, so no band's spins are split.", "Coordinates of k are in the reciprocal axes of the conventional cell.", "The remaining notes are on the crystal's structure and ground state.", "The gap in r²SCAN+rVV10 is typically 20 to 30% too narrow, by our tests."], "caution": "The crystal's structure or ground state is in some doubt; see the notes after the results.", "structure": {"cell": {"a": 5.26, "b": 10.531, "c": 10.496, "beta": 87.57}, "sites": [["Cd", "2a", 0, 0, 0], ["C", "4e", 0.0895, 0.2356, 0.1833], ["C", "4e", 0.2263, 0.1809, 0.7556], ["C", "4e", 0.2573, 0.0631, 0.2837], ["C", "4e", 0.3877, 0.2291, 0.8457], ["C", "4e", 0.4055, 0.1394, 0.3582], ["C", "4e", 0.4568, 0.644, 0.576], ["O", "4e", 0.2296, 0.6767, 0.556], ["N", "4e", 0.1023, 0.1094, 0.197], ["N", "4e", 0.4266, 0.0387, 0.9635], ["H", "4e", 0.0342, 0.7313, 0.89], ["H", "4e", 0.2094, 0.0793, 0.742], ["H", "4e", 0.2636, 0.5396, 0.7923], ["H", "4e", 0.4662, 0.5986, 0.0749]], "relaxed_in": "r²SCAN+rVV10", "starting_structure": "a measured one from the Crystallography Open Database"}, "values": {"r²SCAN_gap_without_the_coupling_eV": 2.18, "r²SCAN_gap_with_the_coupling_eV": 2.18, "valence_top_at": "Γ", "conduction_bottom_at": "zone-boundary point k = (0.5, 0, 0)", "valence_spin_splitting_meV": 0, "valence_spin_splitting_coefficient_α_eV_Å": 0, "conduction_spin_splitting_meV": 0, "conduction_spin_splitting_coefficient_α_eV_Å": 0}, "ground_state": {"method": "r²SCAN+rVV10", "program": "dft", "energy_above_hull_meV_per_atom": 232, "magnetic_order": "none"}, "notes_on_the_results": {"notes": ["Without the coupling, neither edge is a threefold level that lies clear of the other bands, so no split-off energy is given.", "The remaining notes are on the crystal's structure and ground state.", "Its volume ends 5% smaller than in the measured structure from which it began."]}, "run_times": {"this_property": ["r²SCAN single point, 2 runs (54 atoms): 9 s (20 k-points) and 34 s (72 k-points) on 16 vCPUs.", "r²SCAN single point with band energies, 2 runs (54 atoms, 20 k-points): 14 s (bands at 20 k-points) and 20 s (bands at 68 k-points) on 16 vCPUs (AMD EPYC).", "r²SCAN+SOC single point with band energies (54 atoms, 20 k-points, with a search for the band edges over many further k-points): 39 s on 16 vCPUs (AMD EPYC).", "Together these used 31 vCPU-minutes."]}}